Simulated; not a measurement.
{"formula": "Ba3Mn2S7", "space_group": "I4/mmm", "property": "band gap", "method": {"name": "HSE06, without phonons or spin–orbit coupling", "program": "dft", "known_error": "In our tests HSE06 left no gap in two magnets that are measured to have one of about 1 eV or more."}, "notes": ["The calculation keeps the crystal's symmetry, so it could miss a gap that needs orbitals or charges to order, or atoms to pair.", "The remaining notes are on the crystal's structure and ground state.", "Without a U, r²SCAN can turn an insulating sulfide or selenide with moments into a metal, as r²SCAN did GaV₄S₈ in our tests, though most such metals had no gap in HSE06 either.", "r²SCAN can give a metal moments that are too large, or that the real one lacks, and can choose the wrong order."], "caution": "The crystal's structure or ground state is in some doubt; see the notes after the results.", "structure": {"cell": {"a": 4.768, "c": 24.994}, "sites": [["Ba", "2a", 0, 0, 0], ["Ba", "4e", 0, 0, 0.1793], ["Mn", "4e", 0, 0, 0.3991], ["S", "2b", 0, 0, 0.5], ["S", "4e", 0, 0, 0.3059], ["S", "8g", 0, 0.5, 0.0916]], "relaxed_in": "r²SCAN", "starting_structure": "a calculated one from the Alexandria database"}, "values": {"band_gap_eV": 0.0}, "ground_state": {"method": "r²SCAN", "program": "dft", "energy_above_hull_meV_per_atom": 80, "band_gap_eV": 0.0, "magnetic_order": "ferromagnetic", "kind_of_order_is_decided_in_this_method": false}, "notes_on_the_results": {"notes": ["It isn't counted as a half-metal in HSE06: the minority spin has a gap of 2.13 eV, but the Fermi level lies at or beyond its lower edge.", "The remaining notes are on the crystal's structure and ground state.", "The magnetic order is undecided, since the lowest states are too close to rank with confidence."]}, "run_times": {"this_property": ["HSE06 single point with band energies (12 atoms, 64 k-points, bands at 7 k-points, spin-polarised): 48 s on 16 vCPUs (AMD EPYC).", "HSE06 single point with band energies (12 atoms, 64 k-points, bands at 7 k-points, spin-polarised): 34 s on 32 vCPUs (AMD EPYC).", "PBEsol+U single point, 6 runs (12 atoms, 9 k-points, spin-polarised): 7 to 9 s each on 4 vCPUs (AMD EPYC), summing to 46 s.", "PBEsol+U search for the lowest filling of the orbitals (12 atoms, 9 k-points, spin-polarised, light settings): 5 s on 4 vCPUs (AMD EPYC).", "Together these used 34 vCPU-minutes."]}}